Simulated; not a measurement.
{"step": "Ir(CH2CHCH2)* → Ir* + CH2CHCH2*", "face": "Ir(211)", "about": "Part of a network of reactions for the thermal atomic layer deposition of Ir on itself. The slab was cut from the crystal at rev-vdW-DF2's lattice (a = 3.859 Å), and is 8.5 Å thick, with its lowest 50% of atoms held. It has (111) terraces three atoms wide, between (100) steps. In rev-vdW-DF2's tests of this slab with Cl, CO and an adatom, a finer k-mesh than the energies' moved an energy of adsorption by up to 0.008 eV (0.4%), a wider cell (where the site was the same) by 0.009 eV (0.5%), and more held layers by 0.02 eV (1.2%), where the percentages are of those energies' mean size.", "method": "Plane-wave PAW DFT in our DFT code. rev-vdW-DF2 made the structures and vibrations, from starts that learned potentials proposed, and r²SCAN+rVV10, optB88-vdW and RPBE are single points on those structures. optB88-vdW is close kin to rev-vdW-DF2, so their agreement shows little, and RPBE has no dispersion, so it binds large fragments too weakly. A star marks what is adsorbed. Each fragment is alone in its cell on a clean face, where a film that grows is crowded and rough. Energies are electronic, with no zero-point energy unless they say so. The slab is Ir72, with its lowest 36 atoms held, in a cell of 1.09 nm² by 25 Å, with a dipole correction. Its k-mesh is 2×2 shifted for structures and 3×3 shifted for energies, which are extrapolated from a Gaussian smearing of 0.2 eV. Each energy had a search for lower electronic states. rev-vdW-DF2's also tested for a magnet, and the other methods have spin only where it found one. Wavenumbers are with the slab held still, so by the reduced mass the stretch of a bond to one of its atoms is too low, by up to about half where that atom is much the lighter. Reactants and products are each at their lowest found, and apart, from runs that aren't among those timed here. Atoms count as bonded within 1.22 times the sum of their covalent radii plus 0.1 Å, and hollows of different stacking aren't told apart.", "search": "The learned potential PET-MAD began 32 scans, and refined the lowest, which it also tried at 24 other places. Another learned potential climbed from 32 copies of the lowest tops. DFT tried 3 of the lowest paths, and a lower one may exist. Moves between sites and conformers are taken to be faster than the step. One calculator jumped between all these structures, which is the likely cause of any warning on its trajectory's energy.", "known_errors": ["Against 15 barriers of small molecules on Ru, Rh, Ir and NiAl, derived from measurements (three are those of functionals that match molecular beams, one of them RPBE), the mean absolute error was 0.41 eV (46% of the mean size) in rev-vdW-DF2, 0.50 (55%) in r²SCAN+rVV10, 0.35 (39%) in optB88-vdW and 0.16 (18%) in RPBE. On average rev-vdW-DF2 put the 7 from the gas 0.56 eV (77%) too low, the 5 splittings on the surface 0.29 eV (31%) too low and the 3 recombinations 0.28 eV (22%) too high. In rev-vdW-DF2, 29 differences between them of over 0.2 eV (0.87 on average) were 58% off, and 86% had the right sign. So rev-vdW-DF2 missed our pass mark (0.2 eV and 25%, with differences under 50% off and 85% right in sign). RPBE met it. Trends between faces are barely tested. No measured case had a halogen, a precursor or a large ligand, or was on Mo or a silicide.", "In all 26 whole reactions that were checked against tabulated enthalpies (of metal halides, carbonyls and RuO₄), all four methods put the way from the gaseous precursor to the film too far uphill, by a mean 1.6 to 1.9 eV a molecule (47% to 57% of the mean size). Their spread doesn't show this error, and how it's shared among the steps is unknown.", "A random 162 steps were searched again on PET-MAD alone, about three times as hard and from another seed. In rev-vdW-DF2 its top was over 0.1 eV lower (about 14% of a typical barrier) in 24, and that much higher in 11. Only 10 of the lower ones were converged saddles that lead to the products, and those were at most 0.5 eV lower.", "As a test of the program alone, VASP made r²SCAN+rVV10 single points on the same structures for 1099 steps of smaller fragments without spin. Its barriers differed from our DFT code's by a mean 0.004 eV (0.6% of their mean size), and by at most 0.03."], "outcome": "The top is a saddle that was converged on DFT's forces, with a negative curvature along its mode. DFT relaxations from its two sides gave the structures before and after it. Those could stop at 0.05 eV/Å, so either may be a shelf and no true minimum. The Ir–C distance is already 2.64 Å in the minimum before this saddle, which is past what counts as a bond. DFT also followed that first stretch, and its top lies 0.13 eV lower in rev-vdW-DF2.", "top_above_the_reactants_eV": {"r²SCAN+rVV10": 1.14, "RPBE": 1.24}, "reaction_energy_eV": {"rev-vdW-DF2": -0.21, "r²SCAN+rVV10": -0.25, "optB88-vdW": -0.2, "RPBE": -0.12, "range": "0.13 eV, 67% of their mean size (0.05 eV without RPBE)", "signs": "agree"}, "rates": {"about": "By transition-state theory, at kT/h over the highest in free energy of the top and the two sides, with no tunnelling, diffusion or count of equivalent paths. Where two fragments meet, a constant is per site, and is to be multiplied by both coverages. The adsorbate's atoms vibrate harmonically on a rigid slab, with imaginary modes and those under 50 cm⁻¹ raised to that, which understates the entropy of what is loosely bound.", "°C": [200, 300, 400], "forward": {"rev-vdW-DF2_zero_point_change_to_the_top_eV": -0.06, "rev-vdW-DF2_prefactor_over_the_top_at_300_°C_per_s": "3.3e+12", "log10_rate_constant_per_s": {"rev-vdW-DF2": [1.8, 3.7, 5.0], "r²SCAN+rVV10": [1.0, 3.1, 4.5], "optB88-vdW": [1.8, 3.7, 5.0], "RPBE": [-0.1, 2.1, 3.7], "range": [1.9, 1.6, 1.3], "range_without_RPBE": [0.8, 0.6, 0.5]}}, "backward": {"rev-vdW-DF2_zero_point_change_to_the_top_eV": -0.07, "rev-vdW-DF2_prefactor_over_the_top_at_300_°C_per_s": "2.4e+12", "log10_rate_constant_per_s": {"rev-vdW-DF2": [-0.5, 1.8, 3.4], "r²SCAN+rVV10": [-1.7, 0.8, 2.5], "optB88-vdW": [-0.5, 1.8, 3.4], "RPBE": [-1.5, 1.0, 2.7], "range": [1.2, 1.0, 0.9], "range_without_RPBE": [1.2, 1.0, 0.9]}}}, "in_rev-vdW-DF2": {"apart": {"Ir(CH2CHCH2)*": "Ir to 5 Ir; C to 1 Ir", "Ir*": "Ir to 5 Ir", "CH2CHCH2*": "C to 1 Ir (×2); C to 2 Ir"}, "along_the_path": {"before": {"eV_against_the_top_on_the_structures_mesh": -0.22, "parting_Ir1–C7_Å": 2.64, "bonded": "Ir to 5 Ir; C to 1 Ir (×3)"}, "top": {"eV_against_the_top_on_the_structures_mesh": 0.0, "parting_Ir1–C7_Å": 3.21, "bonded": "Ir to 5 Ir; C to 1 Ir (×2); C to 2 Ir"}, "after": {"eV_against_the_top_on_the_structures_mesh": -1.2, "parting_Ir1–C7_Å": 5.08, "bonded": "Ir to 5 Ir; C to 1 Ir (×3)"}}, "at_the_top": {"bonds_to_the_slab_Å": {"Ir1–Ir(s)": [2.55, 2.55, 2.57, 2.57, 2.73], "C2–Ir(s)": [2.11], "C5–Ir(s)": [2.15], "C7–Ir(s)": [2.39, 2.48]}, "own_bonds_Å": {"C2–H3": 1.1, "C2–H4": 1.1, "C2–C5": 1.49, "C5–H6": 1.1, "C5–C7": 1.47, "C7–H8": 1.11, "C7–H9": 1.09}, "bader_charge_e": -0.24, "bader_charges_e": {"Ir1": -0.07, "C2": -0.13, "H3": 0.02, "H4": 0.03, "C5": -0.09, "H6": 0.06, "C7": -0.15, "H8": 0.05, "H9": 0.05}, "work_function_eV": {"clean": 5.53, "with_it": 4.9}, "d_band_centre_of_the_bonded_atoms_when_clean_eV": -2.05, "largest_move_of_a_slab_atom_Å": 0.23, "wavenumbers_cm-1": "207i 90 106 119 131 150 264 394 426 495 612 664 778 876 924 975 1010 1064 1143 1279 1360 1391 2855 2922 2972 3012 3070", "structure_Å": "Ir1 0.00 0.00 0.75; C2 2.55 4.39 2.05; H3 1.64 4.42 2.67; H4 3.21 5.23 2.29; C5 3.23 3.07 2.03; H6 4.11 2.91 2.67; C7 2.39 1.90 1.75; H8 1.33 2.03 2.02; H9 2.79 0.92 2.04; Ir(s) -0.89 1.10 -1.37; Ir(s) 1.29 -0.70 -1.36; Ir(s) 1.56 1.86 -0.49; Ir(s) -0.20 -2.45 0.03; Ir(s) -2.34 -0.71 0.03; Ir(s) 1.88 4.50 0.05; Ir(s) 4.00 2.72 0.05"}}, "run_times": ["a search for a fragment's poses with the learned potential PET-MAD (81 atoms): 958 s on 16 vCPUs (Intel Xeon).", "a search for a step's saddles with the learned potential PET-MAD (81 atoms): 1,355 s on 16 vCPUs (AMD EPYC).", "rev-vdW-DF2 search for a saddle and its ends in our DFT code, with the learned potential PET-MAD choosing the steps, 3 runs (81 atoms): 836 to 3,806 s each on 16 vCPUs (AMD EPYC, Intel Xeon).", "rev-vdW-DF2 relaxation of a slab in our DFT code (72 atoms): 37 s on 16 vCPUs (AMD EPYC).", "rev-vdW-DF2 single point on a slab in our DFT code, with a search for lower electronic states, 3 runs (72 to 81 atoms): 23 to 388 s each on 16 vCPUs (AMD EPYC).", "r²SCAN+rVV10 single point on a slab in our DFT code, with a search for lower electronic states, 2 runs (72 to 81 atoms): 120 to 571 s each on 16 vCPUs (AMD EPYC, Intel Xeon).", "optB88-vdW single point on a slab in our DFT code, with a search for lower electronic states, 2 runs (72 to 81 atoms): 48 to 92 s each on 16 vCPUs (AMD EPYC).", "RPBE single point on a slab in our DFT code, with a search for lower electronic states, 2 runs (72 to 81 atoms): 37 to 75 s each on 16 vCPUs (AMD EPYC, Intel Xeon).", "searches for saddles and their ends with a learned potential, and not DFT (81 atoms): 30 s on one shared H100.", "rev-vdW-DF2 force constants of an adsorbate by finite differences in our DFT code, 2 runs (81 atoms): 511 to 581 s each on 16 vCPUs (AMD EPYC)."]}